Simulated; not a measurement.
{"formula": "Ba3CoN3", "space_group": "P6_3/m", "property": "orbital make-up of the electronic states", "method": {"name": "r²SCAN, with Löwdin's projections of the states", "program": "our DFT code", "known_error": "In our tests on 61 crystals, our DFT code and VASP agreed within 0.05 eV on a centre and 1 point on a share nine times in ten, but another choice of orbitals often changes a share by 10 to 60% of itself, and typically moves a centre by 0.1 eV, or by 0.3 for an early metal's d and 0.7 for a metal's p."}, "notes": ["Our DFT code projects the states on free atoms' orbitals, made orthogonal by Löwdin's method, and our own script averages over energy, so counts and shares are approximate.", "A shell's centre is the mean energy of the middle 80% of its filled states, over all its element's atoms, and its marks are the means around their 10% and 90% points. Its count includes its share of the bonds, so a formally empty shell has one too.", "What a shell has below the lowest energy that is counted, as in the 2s bands of N, O and F, is left out, so its count can be short.", "Energies are from the Fermi level, and states are counted down to −12 eV, or −17 for Ba 5p. A shell may have gaps between its marks, so its centre is a mean and needn't be a level. Weight in a distant band can pull a mark far out, and the centre too.", "Densities of states are of both spins, and are converged to about 5%, except beside narrow peaks and in dips. Those at the Fermi level are averaged over about 0.1 eV, so beside a steep edge they take in its tail.", "The rest of the states lies in shells that aren't named, such as most elements' outer s, or in no orbital, as between the atoms. Most metals' empty p shells aren't projected on, so their neighbours' counts and shares take in part of that weight.", "The empty d shell of Ba is projected on for the shares, and not for the counts.", "The d shell of Ba is wide enough to take in part of the neighbours' states, so its weight at the Fermi level can be too high.", "These states are calculated without spin–orbit coupling, which would split Ba 5p.", "The remaining notes are on the crystal's structure and ground state.", "r²SCAN can give a metal moments that are too large, or that the real one lacks, and can choose the wrong order."], "caution": "Some of these results are doubtful; see the notes after them.", "values": {"filled_shells": {"Ba 5p": {"electrons_per_atom": 5.9, "centre_eV": -13.22, "lower_mark_eV": -14.6, "upper_mark_eV": -12.2}, "Co 3d": {"electrons_per_atom": 7.1, "centre_eV": -3.63, "lower_mark_eV": -5.2, "upper_mark_eV": -1.3}, "N 2p": {"electrons_per_atom": 4.4, "centre_eV": -2.61, "lower_mark_eV": -4.5, "upper_mark_eV": -1.1}}, "states_at_the_fermi_level_per_eV_per_atom": 0.15, "mean_states_per_eV_per_atom_in_ranges_from_the_fermi_level": {"−1.5 to 0 eV": 0.38, "−0.3 to 0 eV": 0.49, "0 to 0.3 eV": 0.22, "0 to 1.5 eV": 0.46}, "shares_at_the_fermi_level_percent": {"N 2p": 50, "Co 3d": 24, "Ba 5d": 18, "the rest": 8}, "states_at_the_fermi_level_per_eV_per_atom_of_its_element": {"Ba 5d": 0.065, "Co 3d": 0.26, "N 2p": 0.18}}, "structure": {"cell": {"a": 8.213, "c": 5.464}, "sites": [["Ba", "6h", 0.3644, 0.0697, 0.25], ["Co", "2c", "1/3", "2/3", 0.25], ["N", "6h", 0.126, 0.6858, 0.25]], "relaxed_in": "r²SCAN", "starting_structure": "a calculated one from the Materials Project"}, "ground_state": {"method": "r²SCAN", "program": "our DFT code", "energy_above_hull_meV_per_atom": 0, "magnetic_order": "antiferromagnetic"}, "notes_on_the_results": {"notes": ["Averaged over about 0.1 eV, the curve that gives the ranges' means has 0.409 at its own Fermi level, so the figures at the Fermi level depend much on how the states are smeared and sampled.", "Within 1.5 eV of the Fermi level the density of states, per eV and atom and averaged over about 0.1 eV, is highest (1.20) at +0.95 eV. It stays above half of that from +0.83 to +1.28 eV. Unaveraged, it is under 0.002, as in a gap or a very light band, from about −1.13 to −0.88 eV.", "The remaining notes are on the crystal's structure and ground state.", "A non-collinear magnetic order, of which none was calculated, is likely to be lower.", "The ground state's bands, in r²SCAN, touch or overlap only slightly, and that functional can close a real gap."]}, "run_times": {"this_property": ["Our DFT code, r²SCAN single point with density of states, 2 runs (28 atoms, 100 k-points, 486-point k-mesh for the density of states, spin-polarised): 1.7 min each on 16 vCPUs (AMD EPYC).", "Of these, the runs added for the analysis of the shells (methods run: r²SCAN) used 27 vCPU-minutes.", "Of these, the runs added for the analysis of the Fermi level (methods run: r²SCAN) used 27 vCPU-minutes.", "A calculation may also rest on runs that weren't added for it."]}}